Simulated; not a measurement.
{"formula": "Y3Ni3Al8", "space_group": "C2/m", "property": "orbital make-up of the electronic states", "method": {"name": "r²SCAN, with Löwdin's projections of the states", "program": "our DFT code", "known_error": "In our tests on 61 crystals, our DFT code and VASP agreed within 0.05 eV on a centre and 1 point on a share nine times in ten, but another choice of orbitals often changes a share by 10 to 60% of itself, and typically moves a centre by 0.1 eV, or by 0.3 for an early metal's d and 0.7 for a metal's p."}, "notes": ["Our DFT code projects the states on free atoms' orbitals, made orthogonal by Löwdin's method, and our own script averages over energy, so counts and shares are approximate.", "A shell's centre is the mean energy of the middle 80% of its filled states, over all its element's atoms, and its marks are the means around their 10% and 90% points. Its count includes its share of the bonds, so a formally empty shell has one too.", "Energies are from the Fermi level, and states are counted down to −12 eV, or −17 for Y 4d and Al 3p. A shell may have gaps between its marks, so its centre is a mean and needn't be a level. Weight in a distant band can pull a mark far out, and the centre too.", "Densities of states are of both spins, and are converged to about 5%, except beside narrow peaks and in dips. Those at the Fermi level are averaged over about 0.1 eV, so beside a steep edge they take in its tail.", "The rest of the states lies in shells that aren't named, such as most elements' outer s, or in no orbital, as between the atoms. Most metals' empty p shells aren't projected on, so their neighbours' counts and shares take in part of that weight.", "The d shell of Y is wide enough to take in part of the neighbours' states, so its weight in the filled states and at the Fermi level can be too high."], "structure": {"cell": {"a": 15.432, "b": 4.312, "c": 8.821, "beta": 124.69}, "sites": [["Y", "2a", 0, 0, 0], ["Y", "4i", 0.2839, 0, 0.2899], ["Ni", "2c", 0, 0, 0.5], ["Ni", "4i", 0.3481, 0, 0.9979], ["Al", "4i", 0.13, 0, 0.4262], ["Al", "4i", 0.1504, 0, 0.867], ["Al", "4i", 0.3501, 0, 0.7257], ["Al", "4i", 0.491, 0, 0.3241]], "relaxed_in": "r²SCAN", "starting_structure": "a calculated one from the Alexandria database"}, "values": {"filled_shells": {"Y 4d": {"electrons_per_atom": 2.3, "centre_eV": -2.48, "lower_mark_eV": -5.9, "upper_mark_eV": -0.4}, "Ni 3d": {"electrons_per_atom": 8.9, "centre_eV": -2.06, "lower_mark_eV": -3.1, "upper_mark_eV": -1.1}, "Al 3p": {"electrons_per_atom": 2.2, "centre_eV": -3.21, "lower_mark_eV": -7.0, "upper_mark_eV": -0.8}}, "states_at_the_fermi_level_per_eV_per_atom": 0.4, "mean_states_per_eV_per_atom_in_ranges_from_the_fermi_level": {"−1.5 to 0 eV": 0.58, "−0.3 to 0 eV": 0.43, "0 to 0.3 eV": 0.4, "0 to 1.5 eV": 0.4}, "shares_at_the_fermi_level_percent": {"Al 3p": 36, "Y 4d": 32, "Ni 3d": 21, "the rest": 11}, "states_at_the_fermi_level_per_eV_per_atom_of_its_element": {"Y 4d": 0.61, "Ni 3d": 0.4, "Al 3p": 0.25}}, "ground_state": {"method": "r²SCAN", "program": "our DFT code", "energy_above_hull_meV_per_atom": 96, "magnetic_order": "none"}, "notes_on_the_results": {"notes": ["Within 1.5 eV of the Fermi level the density of states, per eV and atom and averaged over about 0.1 eV, is highest (1.04) at the lower end of that range. Within 1.5 eV of the Fermi level it is lowest (0.34) at +1.25 eV."]}, "run_times": {"this_property": ["Our DFT code, r²SCAN single point with density of states (14 atoms, 9×9×9 k-mesh, 17×17×17 k-mesh for the density of states): 2.6 min on 16 vCPUs (AMD EPYC)."]}}